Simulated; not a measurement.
{"formula": "SnIrTe", "space_group": "P2_1", "property": "Bader charges", "method": {"name": "r²SCAN, with Bader's analysis of the density", "program": "our DFT code", "known_error": "In our tests on over 100 crystals, our DFT code's and VASP's mean charges of an element differed by 0.01 e in the median, and by about 0.3 e at most, in perchlorates, where our DFT code's match a calculation with all the electrons."}, "notes": ["A Bader charge is not an oxidation state: in a salt it's usually smaller, and in an alloy it also counts how the atoms share the space.", "Our own script averages the atoms' charges, and gives any maximum of the density on a bond between two like atoms of a non-metal or metalloid to those atoms.", "The values leave out spin–orbit coupling.", "The remaining notes are on the crystal's structure and ground state.", "With spin–orbit coupling a gap in r²SCAN is usually too narrow, so it needn't be nearer the real one than the gap without."], "caution": "The crystal's structure or ground state is in some doubt; see the notes after the results.", "values": {"mean_charges_e": {"Sn": 0.73, "Ir": -0.78, "Te": 0.05}, "mean_basin_volumes_Å3": {"Sn": 20.9, "Ir": 21.8, "Te": 25.4}}, "structure": {"cell": {"a": 6.708, "b": 6.606, "c": 6.804, "beta": 115.21}, "sites": [["Sn", "2a", 0.1429, 0, 0.1324], ["Sn", "2a", 0.352, 0.4944, 0.4219], ["Ir", "2a", 0.2652, 0.1446, 0.5452], ["Ir", "2a", 0.2793, 0.6477, 0.0387], ["Te", "2a", 0.1496, 0.7702, 0.6282], ["Te", "2a", 0.3414, 0.2757, 0.9317]], "relaxed_in": "r²SCAN", "starting_structure": "a calculated one from the Alexandria database"}, "ground_state": {"method": "r²SCAN", "program": "our DFT code", "energy_above_hull_meV_per_atom": 17, "magnetic_order": "none"}, "notes_on_the_results": {"notes": ["The remaining notes are on the crystal's structure and ground state.", "Another structure of this formula, one from Alexandria in space group P2_1/c, lies 15 meV per atom below the crystal.", "Without spin–orbit coupling, a narrow gap in r²SCAN of a compound of Sb, Te, Hg or Tl can be too wide as well as too narrow."]}, "run_times": {"this_property": ["Our DFT code, r²SCAN single point with Bader charges (12 atoms, 150 k-points): 65 s on 4 vCPUs (AMD EPYC)."]}}